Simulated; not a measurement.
{"formula": "HgAsP", "space_group": "P3m1", "property": "lattice thermal conductivity", "of": {"temperature_K": 300}, "method": {"name": "the phonons' Boltzmann equation by relaxation times, with three-phonon and isotope scattering, and wave-like tunnelling between branches, on forces from r²SCAN+rVV10", "program": "The DFT code and phono3py 4.13, with our own scripts for the force constants", "known_error": "In our tests near 300 K, some in PBEsol, crystals that were too anharmonic for this method or had imaginary modes came out at 0.3 to 4 times the measured value."}, "notes": ["As and P are ordered here on sites with like surroundings, over which a real sample may mix them at random. The conductivity is the ordered model's. Scattering by disorder is left out, so the disordered alloy's may be several times lower, above all where it mixes unlike masses.", "Wavevectors q are in the reciprocal axes of the conventional cell.", "The values leave out spin–orbit coupling.", "The remaining notes are on the crystal's structure and ground state.", "Without spin–orbit coupling, a narrow gap in r²SCAN+rVV10 of a compound of Sb, Te, Hg or Tl can be too wide as well as too narrow."], "caution": "Some of these results are doubtful; see the notes after them.", "structure": {"cell": {"a": 3.414, "c": 7.417}, "sites": [["Hg", "1a", 0, 0, 0], ["As", "1b", "1/3", "2/3", 0.4239], ["P", "1c", "2/3", "1/3", 0.6001]], "relaxed_in": "r²SCAN+rVV10", "starting_structure": "a calculated one from the Alexandria database"}, "values": {"conductivity_W_per_m_K": null}, "ground_state": {"method": "r²SCAN+rVV10", "program": "dft", "energy_above_hull_meV_per_atom": 66, "magnetic_order": "none"}, "notes_on_the_results": {"notes": ["The conductivity isn't settled, since the fitted force constants give imaginary phonons, among them one of 5i cm⁻¹ at q = (1/6, 1/6, 0) (in the Brillouin zone of P3m1), moving the atoms mostly perpendicular to c, with 97% of its kinetic energy on Hg, which may be the fit's error or a real instability.", "With the imaginary modes simply left out, phono3py gives 3.0 W/(m K) at 300 K, as a mean over directions, with principal values from 0.12 to 4.4. That is by relaxation times and tunnelling, and without four-phonon scattering. It may be far off, and counts as no value. In our test in DFT, five real crystals with modes of up to 110i cm⁻¹ came out at 0.3 to 1.9 times their measured conductivities.", "In its harmonic spectrum, by frozen waves, a mode at Γ or on the zone's boundary is too soft, beside the calculation's noise, to be sure of its frequency or that it's real."]}, "run_times": {"this_property": ["Drawing of randomly displaced supercells: 2 s on 4 vCPUs (AMD EPYC).", "r²SCAN+rVV10 single point, 34 runs: from 8 s (27 atoms, 12 k-points) to 19 s (30 atoms, 3×3×3 k-mesh) on 16 vCPUs (AMD EPYC), summing to 6.7 min.", "r²SCAN+rVV10 single point, 98 runs: from 10 s (18 atoms, 10 k-points) to 28 s (27 atoms, 10 k-points) on 4 vCPUs (AMD EPYC), summing to 29 min.", "r²SCAN DFPT permittivity and Born charges with their ground state (3 atoms, 405 k-points, 1,944-point k-mesh for the density and further k-points of its own for the field's response): 2.4 min on 4 vCPUs (AMD EPYC).", "phono3py, harmonic phonons, after a fit of force constants to given forces (3 atoms, 5,819 q-points): 14 s on 16 vCPUs (AMD EPYC).", "phono3py, phonon Boltzmann transport by relaxation times with three-phonon scattering, after a fit of force constants to given forces (3 atoms, 5,819 q-points): 8.0 min on 16 vCPUs (AMD EPYC).", "Together these used 6.1 vCPU-hours."]}}